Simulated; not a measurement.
{"formula": "Y2Mo3Ge4", "space_group": "Pnma", "property": "relaxed structure and formation energy", "method": {"name": "r²SCAN", "program": "dft", "known_error": "On alloys and other crystals with few anions or none in our tests, it missed measured formation enthalpies by 0.05 eV per atom and volumes by 1.5% on average. Its competing phases and elements may have used any of our builds. Put on one zero, their energies agreed within 0.13 meV per atom in nine of ten, but about one magnetic run in fifty ended in another state."}, "notes": ["A learned potential took the relaxation's first steps, and DFT finished it. No distortion of lower symmetry was looked for, except any that an order of spins or orbitals brings, so the crystal may be unstable against one.", "The hull is built from a list of measured and predicted phases of these elements, in the same method. Most of those were relaxed by a learned potential and then loosely by DFT, which in a few left the potential's cell as it was.", "In our tests the cohesive energies of 22 transition metals missed by 0.4 eV per atom on average, and a compound carries its elements' errors in proportion.", "The states at the Fermi level are averaged over about 0.1 eV.", "A label such as Mo1 counts that element's sites, in the structure's order.", "The formation energy is relative to hcp Y (ferromagnetic in r²SCAN, unlike the real metal; the moments lower that metal by about 40 meV per Y atom), bcc Mo and diamond Ge."], "caution": "Some of these results are doubtful; see the notes after them.", "values": {"formation_energy_eV_per_atom": -0.569, "energy_above_hull_meV_per_atom": 0, "cohesive_energy_eV_per_atom": 5.09, "band_gap_eV": 0.0, "states_at_fermi_level_per_eV_per_atom": 0.3, "unenhanced_sommerfeld_coefficient_mJ_per_K2_per_mol_of_atoms": 0.7, "density_g_per_cm3": 7.87, "volume_Å3_per_atom": 17.72, "magnetic_order": "none", "dimensions_of_bonding": 3, "is_polar": false, "nearest_neighbours_Å": {"Mo–Ge": 2.58, "Y–Ge": 2.81}, "neighbours": {"Y": "7 Ge at 2.81 to 3.02 Å, 4 Mo at 3.24 to 3.37 Å and 3 Y (1 at 3.42 and 2 at 3.63 Å)", "Mo1": "6 Ge at 2.66 to 2.77 Å, 4 Mo (2 at 3.02 and 2 at 3.09 Å) and 4 Y (2 at 3.33 and 2 at 3.37 Å)", "Mo2": "6 Ge at 2.58 to 2.71 Å, 3 Mo (1 at 3.02, 1 at 3.09 and 1 at 3.23 Å) and 2 Y at 3.24 and 3.31 Å", "Ge1": "6 Mo at 2.58 to 2.71 Å, 1 Ge at 2.73 Å and 2 Y at 2.98 Å", "Ge2": "4 Mo (3 at 2.66 and 1 at 2.77 Å), 1 Ge at 2.73 Å and 4 Y (2 at 2.81 and 2 at 2.94 Å)", "Ge3": "4 Mo (1 at 2.58, 2 at 2.66 and 1 at 2.71 Å), 1 Ge at 2.72 Å and 4 Y at 2.86 to 3.02 Å"}, "lowest_mixture_of_other_formulas": [{"formula": "Y2Ge3", "space_group": "Fmmm", "share_of_atoms": 0.556, "formation_energy_eV_per_atom": -0.826, "structure_is_from": "our own calculations"}, {"formula": "Mo3Ge", "space_group": "Pm-3n", "share_of_atoms": 0.444, "formation_energy_eV_per_atom": -0.155, "structure_is_from": "the Materials Project"}], "energy_above_that_mixture_meV_per_atom": -41}, "structure": {"cell": {"a": 6.896, "b": 13.11, "c": 7.056}, "sites": [["Y", "8d", 0.0087, 0.0927, 0.1698], ["Mo", "4c", 0.1667, 0.25, 0.5056], ["Mo", "8d", 0.1686, 0.6268, 0.3418], ["Ge", "4c", 0.0317, 0.25, 0.8656], ["Ge", "4c", 0.3109, 0.25, 0.1399], ["Ge", "8d", 0.1681, 0.0481, 0.5467]], "relaxed_in": "r²SCAN", "before_relaxation": {"source": "a calculated one from the Materials Cloud three-dimensional crystals database, as copied in the data set Massive Atomic Diversity", "space_group": "Pnma", "cell": {"a": 6.846, "b": 13.009, "c": 6.986}, "sites": [["Y", "8d", 0.009, 0.092, 0.1695], ["Mo", "4c", 0.1657, 0.25, 0.5056], ["Mo", "8d", 0.1689, 0.6268, 0.3429], ["Ge", "4c", 0.0306, 0.25, 0.8669], ["Ge", "4c", 0.3102, 0.25, 0.1432], ["Ge", "8d", 0.1687, 0.0477, 0.5468]]}}, "notes_on_the_results": {"notes": ["Learned potentials relaxed some other structures of this formula and put them higher, and DFT didn't calculate them, so one may still be lower. The nearest is in space group P2_1/c, and is estimated to lie about 20 meV per atom higher.", "The relaxed crystal is itself among the listed phases, one built by analogy with a form of Lu₂Mo₃Si₄.", "No lower state came from starting with parallel or opposed spins."]}, "run_times": {"relaxation_and_ground_state": ["The learned potential PET-MAD, first guess at the structure, which DFT may not use (36 atoms): 24 s on 4 vCPUs (AMD EPYC).", "r²SCAN single point, 6 runs (36 atoms): from 38 s (64 k-points, light settings) to 2.8 min (75 k-points, spin-polarised, light settings) on 4 vCPUs, summing to 10 min.", "r²SCAN single point, 7 runs: from 9 s (36 atoms, 75 k-points, light settings) to 1.7 min (72 atoms, 32 k-points, spin-polarised, light settings) on 16 vCPUs, summing to 5.2 min.", "r²SCAN relaxation (36 atoms, 64 k-points, 6 steps): 52 s on 16 vCPUs (AMD EPYC).", "r²SCAN single point with band energies (36 atoms, 64 k-points, bands at 90 k-points): 79 s on 16 vCPUs (Intel Xeon).", "Together these used 2.7 vCPU-hours."]}}